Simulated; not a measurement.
{"formula": "Rb2Pa2O5F2", "space_group": "I4/mmm", "property": "refractive index and optical absorption", "method": {"name": "r²SCAN by independent particles, moved to HSE06's gap, without excitons, local fields, phonons or spin–orbit coupling", "program": "dft", "known_error": "In our tests on 54 crystals with direct gaps over 1.2 eV, it missed the refractive index measured below the gap by 3% on average, while Abbe numbers were about a quarter too high, and absorption near the edge was often only half the measured."}, "notes": ["If p, d or f levels of Pa form a band edge, spin–orbit coupling mixes them, which can brighten a weak or forbidden transition, though not one that parity forbids, and can shrink the spread between polarisations. r²SCAN misplaces the f levels of Pa, so the transitions from or to them are unreliable.", "The onsets share the error of HSE06's gap. In our three tests on gaps that end in an empty f level, HSE06 without spin–orbit coupling lay 0 to 1.1 eV above the measured optical gap.", "The remaining notes are on the crystal's structure and ground state.", "Few compounds of Pa have been made, so a missing competing phase is likelier than usual.", "Where empty 5f levels set the gap, that in r²SCAN can be far narrower than a hybrid functional's, and we haven't tested it against measurement.", "With spin–orbit coupling a gap in r²SCAN is usually too narrow, so it needn't be nearer the real one than the gap without."], "caution": "Some of these results are doubtful; see the notes after them.", "structure": {"cell": {"a": 4.261, "c": 23.643}, "sites": [["Rb", "4e", 0, 0, 0.3102], ["Pa", "4e", 0, 0, 0.0895], ["O", "2a", 0, 0, 0], ["O", "8g", 0, 0.5, 0.103], ["F", "4e", 0, 0, 0.1901]], "relaxed_in": "r²SCAN", "starting_structure": "a calculated one from the Alexandria database"}, "values": {"refractive_index_at_long_wavelengths": 1.75, "electronic_permittivity": 3.06, "refractive_index_at_589_nm": 1.78, "refractive_index_at_589_nm_by_polarisation": {"across c": 1.81, "along c": 1.72}, "birefringence_at_long_wavelengths": 0.08, "birefringence_at_589_nm": 0.088, "abbe_number": 37, "onset_of_direct_absorption_at_1_per_μm_eV": 5.27, "onset_above_band_gap_eV": 0.55, "onset_of_direct_absorption_at_10_per_μm_eV": 5.53, "direct_absorption_at_589_nm_per_μm": 0, "efficiency_of_an_ideal_solar_cell_0.5_μm_thick_by_direct_absorption_percent": 0.0}, "ground_state": {"method": "r²SCAN", "program": "dft", "energy_above_hull_meV_per_atom": 34, "magnetic_order": "none"}, "notes_on_the_results": {"notes": ["Every transition is moved up by 1.61 eV, which makes the least direct gap 4.90 eV, as in HSE06. The band gap in HSE06 is 4.72 eV, and without phonons nothing is absorbed between the two.", "The transition across r²SCAN's least direct gap, at Γ, is weak: its Kane energy 2|p|²/m is 0.02 eV, as a mean over polarisations (0.04 across c and 0.00 along c). Several states lie at each end, and the Kane energy is summed over those at one end. The first transition at that point whose mean Kane energy is 1 eV or more lies 2.62 eV higher.", "Direct absorption that is under 1 per μm, but can still matter in a thick piece, begins at the least direct gap of 4.90 eV.", "Some polarisation reaches 1 per μm at 5.13 eV, and at 5.37 eV all of them do, a spread of 0.23 eV. By axis, it is first reached at 5.37 eV across c and 5.13 eV along c.", "Up to 12 eV, the mean ε₂, smoothed by 0.1 eV, has peaks of 3.4 at 6.7 eV, 2.2 at 8.7 eV and 3.7 at 9.8 eV.", "Spin–orbit coupling, which is left out, narrows the least direct gap by 0.58 eV, and may move the onsets by as much."]}, "run_times": {"this_property": ["HSE06 single point with band energies (11 atoms, 25 k-points, bands at 4 k-points): 49 s on 16 vCPUs (Intel Xeon).", "r²SCAN single point with independent-particle optics (11 atoms, 100 k-points, 50-point k-mesh for the optics, 110 bands, k·p interpolation between the k-points): 61 s on 4 vCPUs (Intel Xeon).", "r²SCAN single point with independent-particle optics (11 atoms, 100 k-points, 1 k-point for the optics, 45 empty bands): 21 s on 4 vCPUs (Intel Xeon).", "Together these used 19 vCPU-minutes."]}}